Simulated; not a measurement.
{"formula": "Cu4AuGe", "space_group": "Imma", "property": "relaxed structure and formation energy", "method": {"name": "r²SCAN", "program": "dft", "known_error": "On alloys and other crystals with few anions or none in our tests, it missed measured formation enthalpies by 0.05 eV per atom and volumes by 1.5% on average. Its competing phases and elements may have used any of our builds. Put on one zero, their energies agreed within 0.13 meV per atom in nine of ten, but about one magnetic run in fifty ended in another state."}, "notes": ["A learned potential took the relaxation's first steps, and DFT finished it. No distortion of lower symmetry was looked for, except any that an order of spins or orbitals brings, so the crystal may be unstable against one.", "The values with spin–orbit coupling rest on a further run, with no atom moved. All the others leave it out.", "The hull is built from a list of measured and predicted phases of these elements, in the same method. Most of those were relaxed by a learned potential and then loosely by DFT, which in a few left the potential's cell as it was.", "In our tests the cohesive energies of 22 transition metals missed by 0.4 eV per atom on average, and a compound carries its elements' errors in proportion.", "The states at the Fermi level are averaged over about 0.1 eV.", "A label such as Cu1 counts that element's sites, in the structure's order.", "The formation energy is relative to fcc Cu, fcc Au and diamond Ge.", "Our list of phases has no other structure of this formula, so none was compared."], "structure": {"cell": {"a": 4.385, "b": 15.903, "c": 4.606}, "sites": [["Cu", "8h", 0, 0.0836, 0.449], ["Cu", "8h", 0, 0.1594, 0.9367], ["Au", "4e", 0, 0.25, 0.4505], ["Ge", "4a", 0, 0, 0]], "relaxed_in": "r²SCAN", "before_relaxation": {"source": "a calculated one from the Alexandria database", "space_group": "Imma", "cell": {"a": 4.462, "b": 16.077, "c": 4.642}, "sites": [["Cu", "8h", 0, 0.083, 0.456], ["Cu", "8h", 0, 0.1597, 0.9435], ["Au", "4e", 0, 0.25, 0.4536], ["Ge", "4a", 0, 0, 0]]}}, "values": {"formation_energy_eV_per_atom": 0.044, "energy_above_hull_meV_per_atom": 72, "cohesive_energy_eV_per_atom": 3.77, "band_gap_eV": 0.0, "states_at_fermi_level_per_eV_per_atom": 0.31, "unenhanced_sommerfeld_coefficient_mJ_per_K2_per_mol_of_atoms": 0.74, "density_g_per_cm3": 10.83, "volume_Å3_per_atom": 13.38, "magnetic_order": "none", "formation_energy_with_spin_orbit_eV_per_atom": 0.039, "band_gap_with_spin_orbit_eV": 0.0, "states_at_fermi_level_with_spin_orbit_per_eV_per_atom": 0.32, "dimensions_of_bonding": 3, "is_polar": false, "nearest_neighbours_Å": {"Cu–Ge": 2.46, "Cu–Cu": 2.55, "Cu–Au": 2.65}, "neighbours": {"Cu1": "4 Ge (1 at 2.46, 2 at 2.57 and 1 at 2.87 Å), 7 Cu at 2.55 to 2.86 Å and 1 Au at 2.65 Å [distorted anticuboctahedron]", "Cu2": "7 Cu at 2.55 to 2.88 Å, 1 Ge at 2.55 Å and 4 Au (1 at 2.66, 2 at 2.67 and 1 at 2.77 Å) [anticuboctahedron]", "Au": "10 Cu at 2.65 to 2.77 Å and 2 Au at 2.87 Å [anticuboctahedron]", "Ge": "10 Cu at 2.46 to 2.87 Å"}, "shortest_distances_of_other_pairs_Å": {"Ge–Ge": 3.18}, "lowest_mixture_of_other_formulas": [{"formula": "Cu3Au", "space_group": "Pm-3m", "share_of_atoms": 0.667, "formation_energy_eV_per_atom": -0.041, "structure_is_from": "the Materials Project"}, {"formula": "Cu", "share_of_atoms": 0.167}, {"formula": "Ge", "share_of_atoms": 0.167}], "energy_above_that_mixture_meV_per_atom": 72}, "notes_on_the_results": {"notes": ["No lower state came from starting with parallel spins."]}, "run_times": {"relaxation_and_ground_state": ["The learned potential PET-MAD, first guess at the structure, which DFT may not use (12 atoms): 12 s on 4 vCPUs (Intel Xeon).", "r²SCAN single point, 4 runs (12 atoms): from 16 s to 47 s (both of those: 240 k-points, spin-polarised, light settings) on 4 vCPUs, summing to 1.8 min.", "r²SCAN single point (12 atoms, 576 k-points): 9 s on 16 vCPUs (AMD EPYC).", "r²SCAN relaxation, 2 runs (12 atoms): 16 s (243 k-points, 7 steps) and 26 s (576 k-points, 4 steps) on 16 vCPUs (Intel Xeon).", "r²SCAN single point with band energies (12 atoms, 288 k-points, bands at 249 k-points): 15 s on 16 vCPUs (AMD EPYC).", "r²SCAN single point with density of states (12 atoms, 147 k-points, 1,176-point k-mesh for the density of states): 17 s on 16 vCPUs (Intel Xeon).", "r²SCAN+SOC single point with density of states (12 atoms, 147 k-points, 1,176-point k-mesh for the density of states): 35 s on 16 vCPUs (AMD EPYC).", "Together these used 39 vCPU-minutes."]}}